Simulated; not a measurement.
{"formula": "SiO2", "space_group": "P6/mcc", "property": "electric field gradients and quadrupole couplings", "method": {"name": "r²SCAN", "program": "dft", "known_error": "In our tests on 74 crystals, 83 quadrupole couplings of various elements lay typically 10% from the measured ones, and within 25% four times in five, though small ones can be far off."}, "notes": ["The gradients are for atoms at rest. Vzz is the tensor's principal value of largest size. A coupling is the size of eQVzz/h, for the isotope's tabulated quadrupole moment Q (Stone, IAEA, INDC(NDS)-0833, 2021). A site's number counts its element's sites in the structure's order.", "The remaining notes are on the crystal's structure and ground state.", "The gap in r²SCAN is typically 20 to 30% too narrow, by our tests."], "caution": "Some of these results are doubtful; see the notes after them.", "values": {"sites": {"Si": {"Vzz_1e21_V_per_m2": 0.67, "asymmetry": 0.96}, "O1": {"Vzz_1e21_V_per_m2": 9.58, "asymmetry": 0.13, "Vzz_axis": "at 14° to its shortest bond (to Si)", "isotope": "17O", "quadrupole_coupling_size_MHz": 5.93, "highest_NQR_line_MHz": 1.77}, "O2": {"Vzz_1e21_V_per_m2": 9.5, "asymmetry": 0.13, "Vzz_axis": "at 16° to its shortest bond (to Si)", "isotope": "17O", "quadrupole_coupling_size_MHz": 5.88, "highest_NQR_line_MHz": 1.76}, "O3": {"Vzz_1e21_V_per_m2": 9.28, "asymmetry": 0.17, "Vzz_axis": "at 16° to its shortest bond (to Si)", "isotope": "17O", "quadrupole_coupling_size_MHz": 5.74, "highest_NQR_line_MHz": 1.71}, "O4": {"Vzz_1e21_V_per_m2": 10.1, "asymmetry": 0.04, "Vzz_axis": "along c (towards a neighbouring Si)", "isotope": "17O", "quadrupole_coupling_size_MHz": 6.24, "highest_NQR_line_MHz": 1.87}}}, "structure": {"cell": {"a": 13.808, "c": 8.553}, "sites": [["Si", "24m", 0.1229, 0.4558, 0.1874], ["O", "12j", 0.3669, 0, 0.25], ["O", "12k", 0.2096, 0.4192, 0.25], ["O", "12k", 0.4202, 0.8404, 0.25], ["O", "12l", 0.1223, 0.4564, 0]], "relaxed_in": "r²SCAN", "starting_structure": "a calculated one from the Materials Project"}, "ground_state": {"method": "r²SCAN", "program": "dft", "energy_above_hull_meV_per_atom": 21, "magnetic_order": "none"}, "notes_on_the_results": {"notes": ["By Löwdin's projections, O1's p orbital along the axis of Vzz holds 1.59 electrons, and the two across it 1.82 each on average; O2's p orbital along the axis of Vzz holds 1.59 electrons, and the two across it 1.82 each on average; O4's p orbital along the axis of Vzz holds 1.60 electrons, and the two across it 1.83 each on average. These counts move charge from anions to cations, so they compare only between sites with like neighbours, and to about 0.03 electron. In our tests such counts followed large changes of a gradient, but not always those of about 10%.", "Where the asymmetry is near 1, Vzz's sign and axis say little.", "The remaining notes are on the crystal's structure and ground state.", "The crystal lies 21 meV per atom above another structure of this formula, a measured one (COD 9005017) in space group P3_221."]}, "run_times": {"this_property": ["r²SCAN single point with electric field gradients (72 atoms, 45 k-points): 19 s on 16 vCPUs (AMD EPYC).", "r²SCAN single point (72 atoms, 45 k-points): 49 s on 16 vCPUs (AMD EPYC).", "Together these used 18 vCPU-minutes."]}}